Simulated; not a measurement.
{"material": "amorphous Ge₄₈Sn₁₃Te₂₃Se₁₆", "nominal_atomic_percent": {"Ge": 48.0, "Se": 16.0, "Sn": 13.0, "Te": 23.0}, "how_its_cells_were_made": "A learned potential (a NEP) cooled 6 melts of about 100 atoms (starting temperature 1200 K) at 0.7 K/ps, under 0.3 GPa, and another, PET-MAD, annealed them. VASP, in r²SCAN+rVV10 without spin, then relaxed each glass's atoms and volume at 0 K. The melts were cooled under a load, which was chosen to bring six trial glasses near their measured densities. So fast a quench leaves more disorder than a real glass has, and the composition may really crystallise or unmix.", "cell": "Number 5 of 6. One cell's values scatter about the glass's.", "atoms_in_the_cell": {"Ge": 48, "Se": 16, "Sn": 13, "Te": 23}, "structure": {"method": "A learned potential's quench, last relaxed in r²SCAN+rVV10 by our DFT code.", "cubic_cell_side_angstrom": 14.087, "positions_angstrom": {"Ge": [[5.81, 2.19, 13.14], [3.34, 12.77, 13.0], [8.07, 3.61, 3.33], [10.61, 3.56, 12.16], [7.54, 0.7, 0.16], [9.84, 1.6, 13.55], [12.8, 3.02, 11.23], [1.84, 5.6, 12.95], [9.62, 9.56, 3.06], [10.47, 12.53, 7.83], [7.52, 8.57, 7.82], [5.47, 6.06, 10.85], [12.45, 0.73, 10.44], [7.18, 10.75, 6.68], [4.83, 1.79, 2.85], [12.68, 4.65, 9.41], [12.24, 12.15, 6.1], [8.75, 5.19, 8.88], [13.75, 3.71, 1.02], [3.93, 12.74, 9.17], [13.46, 5.48, 4.56], [2.37, 1.58, 13.89], [0.69, 3.35, 12.8], [10.69, 3.04, 3.3], [7.54, 6.84, 6.06], [4.2, 6.41, 12.98], [10.6, 0.73, 8.79], [11.27, 10.18, 4.9], [0.66, 7.62, 4.48], [8.67, 3.62, 10.72], [8.91, 7.55, 9.55], [6.96, 4.69, 7.23], [11.77, 8.46, 6.73], [4.02, 8.55, 5.74], [7.5, 10.1, 4.34], [4.14, 8.86, 13.37], [11.51, 6.13, 5.97], [11.08, 8.59, 9.13], [9.27, 7.65, 13.95], [10.6, 2.36, 6.93], [4.31, 10.79, 11.82], [12.41, 6.88, 10.49], [6.73, 4.26, 12.08], [10.7, 10.98, 9.77], [10.86, 4.61, 7.79], [4.41, 4.26, 7.51], [0.42, 13.53, 9.93], [12.26, 2.16, 5.11]], "Se": [[4.22, 13.11, 1.09], [6.11, 7.94, 4.4], [1.1, 5.94, 1.15], [0.94, 2.28, 2.54], [6.37, 11.99, 3.39], [11.96, 13.9, 4.37], [3.67, 4.45, 10.08], [7.34, 1.27, 2.51], [8.21, 12.83, 7.03], [11.17, 9.46, 13.13], [0.56, 4.38, 8.03], [4.3, 3.18, 0.67], [4.01, 0.89, 11.95], [0.04, 0.68, 7.58], [0.99, 13.28, 12.93], [13.13, 11.33, 9.66]], "Sn": [[9.31, 11.2, 12.16], [0.78, 3.12, 5.2], [14.02, 13.69, 2.44], [12.25, 11.26, 0.76], [3.82, 10.9, 2.72], [2.21, 6.48, 8.72], [0.23, 10.67, 12.21], [4.76, 0.05, 5.27], [1.79, 2.03, 9.3], [5.29, 6.02, 1.44], [7.07, 11.99, 0.56], [2.78, 7.5, 2.66], [0.81, 12.17, 6.94]], "Te": [[9.75, 12.11, 1.95], [7.81, 4.91, 0.33], [8.1, 2.54, 5.99], [4.28, 1.54, 7.84], [11.3, 6.04, 12.87], [1.96, 9.72, 0.5], [0.75, 7.47, 11.31], [6.18, 8.96, 0.9], [2.44, 10.48, 10.07], [13.26, 9.83, 3.19], [11.97, 5.23, 2.36], [7.74, 8.27, 11.76], [2.82, 6.08, 5.37], [9.47, 6.46, 4.34], [6.21, 11.88, 10.45], [4.61, 11.51, 6.81], [2.11, 13.01, 4.37], [11.7, 1.62, 1.3], [5.0, 7.99, 8.25], [8.28, 1.16, 9.97], [11.27, 13.63, 12.53], [5.23, 3.96, 4.26], [0.29, 8.64, 6.96]]}}, "density": {"method": "The volume that VASP's r²SCAN+rVV10 gave after the learned potential's quench.", "known_error": "It was about 4% under the measured density in 32 chalcogenide glasses and films.", "g_per_cm3": 5.48}, "thermal_conductivity": {"method": "Calculated by the harmonic theory of Allen and Feldman, in r²SCAN+rVV10 without spin, by our plane-wave PAW DFT code. That relaxed the cell's atoms again at its volume, to 0.003 eV/Å, and found its force constants by perturbation theory, at 300 eV and Γ. They were interpolated to 4×4×4 wavevectors. The long-ranged forces of the Born charges are left out in this cell, where the filled and empty levels at that k-point, which may be a defect's, lie within 0.5 eV, and the levels there are smeared by 0.05 eV. A mode's diffusivity sums its couplings to the others by the heat flux, and we gave that sum's delta function a Gaussian's standard deviation of 0.36 meV, which is four spacings of the lower half of the modes. The modes have Bose–Einstein statistics, and the structure is frozen at every temperature. Anharmonicity, the long free paths of sound waves, any electrons' heat and a film's interfaces are left out.", "known_error": "It usually reads low, and it failed its check on changes. For about 35 chalcogenide glasses and films at room temperature, it gave a median of about 0.75 of the measured value, and 0.6 to 1.15 for eight in ten. Most bulk selenides read about 0.7, as did Ge₂Sb₂Te₅, the best-measured film, while one laboratory's films and two Te-rich glasses mostly read high. It followed the changes among bulk Ge–Ga–Se glasses, but among like tellurides it did worse than assuming none. Other temperatures are unchecked, and many such glasses soften or crystallise below 600 K.", "at_300_k_w_per_m_k": 0.212, "along_x_y_and_z_at_300_k_w_per_m_k": [0.202, 0.224, 0.21], "by_temperature_w_per_m_k": {"100 K": 0.191, "150 K": 0.203, "200 K": 0.208, "250 K": 0.211, "300 K": 0.212, "400 K": 0.213, "500 K": 0.214, "600 K": 0.215}}, "run_times": ["r²SCAN+rVV10 relaxation, perturbation theory and Allen–Feldman sums in our DFT code (100 atoms): 878 s on 16 vCPUs (AMD EPYC)."]}